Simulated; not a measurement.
{"formula": "C20H20Br4I2N4", "space_group": "P-1", "property": "refractive index and optical absorption", "method": {"name": "r²SCAN+rVV10 by independent particles, moved to HSE06's gap, without excitons, local fields, phonons or spin–orbit coupling", "program": "dft", "known_error": "In our tests on three crystals of molecules or rare-gas atoms the refractive index was 6 to 9% too high, partly because their relaxed cells are denser than the measured ones."}, "notes": ["Local fields, which are strong in a molecule or a molecular ion, would lower the index most along its bonds, and can halve the birefringence. If p, d or f levels of I form a band edge, spin–orbit coupling mixes them, which can brighten a weak or forbidden transition, though not one that parity forbids, and can shrink the spread between polarisations.", "The onsets rest on HSE06's gap, which is too narrow in such crystals, and leave out excitons, which lower a real edge and so take back much of that error, or reverse it. In our two tests, that gap lay 0.3 and 0.4 eV above the measured edge of absorption.", "Coordinates of k are in the reciprocal axes of the conventional cell.", "The remaining notes are on the crystal's structure and ground state.", "In a crystal of molecules, the gap in r²SCAN+rVV10 was typically 35 to 45% narrower than by G₀W₀ in our tests."], "values": {"refractive_index_at_long_wavelengths": 1.91, "electronic_permittivity": 3.64, "refractive_index_at_589_nm": 1.97, "refractive_index_at_589_nm_by_polarisation": {"at 3° from c": 1.77, "at 19° from a": 1.89, "at 42° from b": 2.23}, "birefringence_at_long_wavelengths": 0.391, "birefringence_at_589_nm": 0.457, "abbe_number": 19, "onset_of_direct_absorption_at_1_per_μm_eV": 3.24, "onset_above_band_gap_eV": 0.09, "onset_of_direct_absorption_at_10_per_μm_eV": 4.66, "direct_absorption_at_589_nm_per_μm": 0, "efficiency_of_an_ideal_solar_cell_0.5_μm_thick_by_direct_absorption_percent": 1.3}, "structure": {"cell": {"a": 8.21, "b": 9.26, "c": 9.657, "alpha": 101.79, "beta": 108.66, "gamma": 113.31}, "sites": [["C", "2i", 0.0662, 0.3844, 0.0119], ["C", "2i", 0.0578, 0.882, 0.6989], ["C", "2i", 0.1258, 0.376, 0.5366], ["C", "2i", 0.1374, 0.6776, 0.0694], ["C", "2i", 0.127, 0.8752, 0.4634], ["C", "2i", 0.1602, 0.4738, 0.6867], ["C", "2i", 0.2014, 0.5593, 0.0801], ["C", "2i", 0.2428, 0.4624, 0.4689], ["C", "2i", 0.3008, 0.6439, 0.7568], ["C", "2i", 0.3785, 0.6333, 0.5494], ["H", "2i", 0.0672, 0.107, 0.2932], ["H", "2i", 0.0308, 0.854, 0.3439], ["H", "2i", 0.0764, 0.4187, 0.7467], ["H", "2i", 0.0984, 0.818, 0.7762], ["H", "2i", 0.1835, 0.009, 0.7432], ["H", "2i", 0.2299, 0.8301, 0.456], ["H", "2i", 0.2294, 0.3974, 0.3557], ["H", "2i", 0.2129, 1.0114, 0.5326], ["H", "2i", 0.3297, 0.7205, 0.8725], ["H", "2i", 0.469, 0.7009, 0.4982], ["N", "2i", 0.011, 0.7915, 0.5377], ["N", "2i", 0.4083, 0.7254, 0.6906], ["I", "2i", 0.3448, 0.9468, 0.1756], ["Br", "2i", 0.1619, 0.2299, 0.0298], ["Br", "2i", 0.4754, 0.6331, 0.1846]], "relaxed_in": "r²SCAN+rVV10", "starting_structure": "a measured one from the Crystallography Open Database"}, "ground_state": {"method": "r²SCAN+rVV10", "program": "dft", "energy_above_hull_meV_per_atom": 332, "magnetic_order": "none"}, "notes_on_the_results": {"notes": ["Every transition is moved up by 0.82 eV, which makes the least direct gap 3.19 eV, as in HSE06. The band gap in HSE06 is 3.15 eV, and without phonons nothing is absorbed between the two.", "The transition across r²SCAN+rVV10's least direct gap, at the zone-boundary point k = (0.5, 0, −0.5), is forbidden or nearly so: its Kane energy 2|p|²/m is under 0.01 eV. The first transition at that point whose mean Kane energy is 1 eV or more lies 1.54 eV higher.", "Some polarisation reaches 1 per μm at 3.21 eV, and at 4.02 eV all of them do, a spread of 0.81 eV. The first polarisation lies at 42° from a and the last at 27° from b, 20° apart. In between, the strongest absorption falls back to 0.13 per μm, at 3.82 eV.", "Up to 10 eV, the mean ε₂, smoothed by 0.1 eV, has 5 peaks, of which the lowest in energy and the most prominent are 11 at 4.9 eV, 3.8 at 6.0 eV, 2.4 at 7.8 eV and 3.6 at 9.3 eV.", "Sunlight (AM1.5G) offers 1.2 mA/cm² above the band gap of 3.15 eV, of which a film 500 nm thick on a mirror, with no reflection at its front, absorbs 0.5. With only the radiative loss of a perfect absorber with that gap, a film's efficiency would be 1.3%."]}, "run_times": {"this_property": ["HSE06 single point with band energies (50 atoms, 3×3×3 k-mesh, bands at 8 k-points): 60 s on 32 vCPUs (Intel Xeon).", "r²SCAN+rVV10 single point with independent-particle optics (50 atoms, 36 k-points, 225 bands, k·p interpolation between the k-points): 65 s on 16 vCPUs (Intel Xeon).", "r²SCAN+rVV10 single point with independent-particle optics (50 atoms, 36 k-points, 1 k-point for the optics, 68 empty bands): 43 s on 16 vCPUs (Intel Xeon).", "Together these used 61 vCPU-minutes."]}}